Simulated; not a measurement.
{"formula": "RbAs2F7", "space_group": "P1", "property": "orbital make-up of the electronic states", "method": {"name": "r²SCAN, with Löwdin's projections of the states", "program": "our DFT code", "known_error": "In our tests on 61 crystals, our DFT code and VASP agreed within 0.05 eV on a centre and 1 point on a share nine times in ten, but another choice of orbitals often changes a share by 10 to 60% of itself, and typically moves a centre by 0.1 eV, or by 0.3 for an early metal's d and 0.7 for a metal's p."}, "notes": ["Our DFT code projects the states on free atoms' orbitals, made orthogonal by Löwdin's method, and our own script averages over energy, so counts and shares are approximate.", "A shell's centre is the mean energy of the middle 80% of its filled states, over all its element's atoms, and its marks are the means around their 10% and 90% points. Its count includes its share of the bonds, so a formally empty shell has one too.", "What a shell has below the lowest energy that is counted, as in the 2s bands of N, O and F, is left out, so its count can be short.", "Energies are from the valence-band top, and states are counted down to −12 eV, or −17 for Rb 4p and As 4s. A shell may have gaps between its marks, so its centre is a mean and needn't be a level. Weight in a distant band can pull a mark far out, and the centre too.", "The shares of the highest filled and the lowest empty state are means over any states that are degenerate with them. Those within 0.3 eV can differ, since a flatter band nearby can outweigh that state.", "The rest of the states lies in shells that aren't named, such as most elements' outer s, or in no orbital, as between the atoms. Most metals' empty p shells aren't projected on, so their neighbours' counts and shares take in part of that weight.", "These states are calculated without spin–orbit coupling, which would split Rb 4p.", "The remaining notes are on the crystal's structure and ground state.", "The gap of a halide in r²SCAN is typically 25 to 35% too narrow, by our tests."], "caution": "The crystal's structure or ground state is in some doubt; see the notes after the results.", "structure": {"cell": {"a": 4.665, "b": 4.777, "c": 9.401, "alpha": 76.9, "beta": 87.75, "gamma": 62.96}, "sites": [["Rb", "1a", 0, 0, 0], ["As", "1a", 0.314, 0.4536, 0.6831], ["As", "1a", 0.4879, 0.0301, 0.3403], ["F", "1a", -0.1603, 0.0709, 0.3025], ["F", "1a", 0.2972, 0.4315, 0.8887], ["F", "1a", 0.2344, 0.3982, 0.224], ["F", "1a", 0.3998, 1.0443, 0.7347], ["F", "1a", 0.4268, 0.3734, 0.488], ["F", "1a", 0.5436, 0.8436, 0.1891], ["F", "1a", 0.7189, 0.3711, 0.7079]], "relaxed_in": "r²SCAN", "starting_structure": "a calculated one from the Alexandria database"}, "values": {"filled_shells": {"Rb 4p": {"electrons_per_atom": 6.0, "centre_eV": -7.95, "lower_mark_eV": -8.0, "upper_mark_eV": -7.7}, "As 4s": {"electrons_per_atom": 1.5, "centre_eV": -6.29, "lower_mark_eV": -9.7, "upper_mark_eV": -0.2}, "As 4p": {"electrons_per_atom": 1.3, "centre_eV": -3.92, "lower_mark_eV": -5.6, "upper_mark_eV": -0.3}, "F 2p": {"electrons_per_atom": 5.6, "centre_eV": -3.28, "lower_mark_eV": -6.0, "upper_mark_eV": -1.6}}, "shares_within_0.3_eV_of_the_valence_band_top_percent": {"F 2p": 55, "As 4s": 26, "As 4p": 17, "the rest": 3}, "shares_within_0.3_eV_of_the_conduction_band_bottom_percent": {"As 4p": 72, "F 2p": 15, "As 4s": 1, "the rest": 12}, "shares_of_the_highest_filled_state_percent": {"F 2p": 54, "As 4s": 27, "As 4p": 17, "the rest": 2}, "shares_of_the_lowest_empty_state_percent": {"As 4p": 72, "F 2p": 16, "As 4s": 1, "the rest": 11}}, "ground_state": {"method": "r²SCAN", "program": "our DFT code", "energy_above_hull_meV_per_atom": 20, "magnetic_order": "none"}, "notes_on_the_results": {"notes": ["The highest energy at which Rb 4p holds most of the states is −7.79 eV, and the next band begins 2.00 eV above that.", "The remaining notes are on the crystal's structure and ground state.", "The crystal's relaxation moved far from the starting structure.", "Another structure of this formula, one built by analogy with a form of KAs₂F₇, in space group P2_1/c, lies 19 meV per atom below the crystal."]}, "run_times": {"this_property": ["Our DFT code, r²SCAN single point with density of states (10 atoms, 108 k-points, 1,176-point k-mesh for the density of states): 81 s on 16 vCPUs (Intel Xeon)."]}}